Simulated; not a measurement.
{"material": "TaNi₂ on InP(001)", "family": "metallic compounds on III–V and II–VI semiconductors", "design": {"semiconductor": "InP", "face": "(001)", "contact": "TaNi2"}, "name": "TaNi₂ on InP(001)", "semiconductor": "InP", "semiconductor_face": "(001)", "contact": "TaNi2", "contact_structure": "relaxed from COD 1522278", "contact_space_group": "I4/mmm", "spin": "none, so any magnetic order is left out", "terminating_element": null, "segregated_element": null, "method": "Periodic cells of alternating semiconductor and contact, each with two interfaces and its own orientation of the contact, which takes the strain. The learned potential PET-MAD chose each cell's endings and arrangement. Our DFT code then relaxed all but the semiconductor's middle in r²SCAN (PAW, 480 eV). A barrier joins r²SCAN's Fermi level to the bulk's HSE06 band edges through the electrostatic potential in that middle, with spin–orbit coupling in the valence edge. It and the interface energy are means of the cell's two interfaces. The interface energy is against the bulk semiconductor and the strained contact, whose strain energy is the learned potential's, at the chemical potentials given, which are in the middle of any range that is left free, and against the pure element for any added atoms. That with no reservoir has each cell at the potentials that favour it least, of those that the two crystals allow. A relaxation has settled once its forces are under 0.12 eV/Å and the next step promises under 0.03 eV, or once they are under 0.35 eV/Å and two steps have gained under 0.03 eV.", "check_against_measurements": {"summary": "This method failed its comparison with measurements on such contacts. Against 47 published barriers of cleanly laid contacts on III–V crystals, nearly all pure metals and two on an antimony-covered face, it was 0.30 eV off (root mean square), and 0.19 eV too low on average. The difference between two contacts on one crystal was 0.22 eV off, which is worse than the 0.17 eV of predicting none, though the difference between two semiconductors under one metal did beat that. These compounds, the ordered alloys and interface energies are unchecked. So these values are this method's, and aren't known to be a real contact's.", "properties": {}}, "notes": ["every interface is clean and at 0 K; the search lets the outer 3 to 4 Å of each crystal mix, which for a reactive metal can take up most or all of the contact, as that may be only 11 Å thick", "the search is short and can miss the lowest arrangement, and the barriers have no image lowering or band bending", "the k-mesh is shifted to leave out the zone's centre, so states at a band's very edge aren't sampled; a negative barrier means that the Fermi level lies in the band, and its size is rough", "VASP supplied the band edges' small steps from the k-mesh to the true extrema, and the spin–orbit shift"], "caution": "Some of these results are doubtful; see the notes after them.", "electron_barrier_eV": 0.32, "hole_barrier_eV": 1.01, "hse06_band_gap_eV": 1.34, "interface_energy_J_per_m2": 0.46, "interface_energy_with_no_reservoir_J_per_m2": 1.01, "values_are": "means over the cells", "cells_without_a_result": 0, "barrier_standard_error_eV": 0.08, "barrier_standard_error_is": "from the 0.14 eV by which such a contact's cells usually scatter", "chemical_potentials_against_the_elements_eV": {"In": -0.38, "P": -0.38, "Ta": -0.48, "Ni": -0.24}, "cells": [{"contact_face": "(101)", "contact_strains_percent": [6.2, -1.0], "area_angstrom2": 69.7, "formula": "In32Ni45P39Ta20", "electron_barrier_eV": 0.28, "hole_barrier_eV": 1.06, "interface_energy_J_per_m2": 0.15, "rough_electron_barriers_at_the_semiconductors_upper_and_lower_faces_from_the_field_in_its_middle_eV": [0.06, 0.49], "k_mesh": [4, 4, 1], "largest_force_eV_per_angstrom": 0.078, "relaxation_settled": true, "thickest_mixed_layer_angstrom": 2.4, "contact_atoms": 65, "contact_atoms_over_3.6_angstrom_from_the_semiconductors": 29, "structure_from_the_learned_potential": {"lattice_angstrom": [[-8.349, 0.0, 0.0], [-4.174, -8.349, 0.0], [1.742, -1.722, 36.938]], "species": ["Ni", "Ni", "Ni", "Ni", "Ni", "Ni", "Ni", "Ni", "Ni", "Ni", "Ta", "Ta", "Ta", "P", "Ta", "Ta", "P", "Ni", "Ni", "P", "Ni", "P", "Ni", "P", "Ni", "In", "In", "In", "In", "P", "P", "P", "P", "In", "In", "In", "In", "P", "P", "P", "P", "In", "In", "In", "In", "P", "P", "P", "P", "In", "In", "In", "In", "P", "P", "P", "P", "In", "In", "In", "In", "P", "P", "P", "P", "In", "In", "In", "In", "P", "P", "P", "P", "In", "In", "In", "In", "P", "P", "P", "P", "In", "In", "In", "In", "P", "Ni", "P", "P", "P", "P", "Ni", "Ni", "Ni", "Ni", "P", "Ni", "Ni", "Ni", "Ni", "Ni", "Ta", "Ta", "Ta", "Ta", "Ta", "Ni", "Ni", "Ni", "Ni", "Ni", "Ni", "Ni", "Ni", "Ni", "Ni", "Ta", "Ta", "Ta", "Ta", "Ta", "Ni", "Ni", "Ni", "Ni", "Ni", "Ni", "Ni", "Ni", "Ni", "Ni", "Ta", "Ta", "Ta", "Ta", "Ta"], "cartesian_positions_angstrom": [[-6.29, -4.602, -15.591], [-6.273, -1.245, -15.616], [-6.261, -7.824, -15.552], [-2.11, -2.917, -15.58], [-10.458, -6.162, -15.302], [-8.729, -1.341, -14.778], [-8.729, -7.869, -14.715], [-4.553, -6.04, -14.654], [-8.704, -4.551, -14.668], [-4.544, -2.898, -14.654], [-6.935, -3.009, -13.749], [-2.78, -1.214, -13.649], [-2.615, -4.246, -13.464], [-5.084, -7.91, -13.498], [-6.776, -0.033, -13.426], [-6.95, -6.218, -13.352], [-5.026, -4.372, -12.849], [-9.737, -6.297, -12.779], [-9.236, -2.451, -12.562], [-8.555, -8.132, -12.433], [-4.032, -6.317, -12.316], [-8.562, -4.529, -12.306], [-4.856, -2.076, -12.238], [-7.272, -1.659, -11.664], [-6.662, -3.967, -11.283], [-2.58, -2.185, -10.602], [-5.826, -6.467, -10.444], [-10.828, -6.327, -10.355], [-5.514, -1.996, -9.748], [-2.086, -0.136, -8.948], [-6.312, -4.318, -8.931], [-2.153, -4.182, -8.96], [-10.36, -8.189, -8.655], [-0.034, -0.066, -7.388], [-4.041, 0.094, -7.298], [-8.417, -4.173, -7.48], [-4.171, -4.222, -7.394], [-4.189, -6.302, -5.91], [-8.334, -6.18, -5.873], [-8.352, -2.135, -5.915], [-4.171, -2.09, -5.928], [-6.262, -2.087, -4.428], [-2.087, -2.087, -4.428], [-6.262, -6.262, -4.428], [-10.436, -6.262, -4.428], [-10.436, -8.349, -2.952], [-6.262, -8.349, -2.952], [-6.262, -4.174, -2.952], [-2.087, -4.174, -2.952], [-4.174, -4.174, -1.476], [-8.349, -4.174, -1.476], [0.0, 0.0, -1.476], [-4.174, 0.0, -1.476], [-4.174, -2.087, 0.0], [-8.349, -2.087, 0.0], [-4.174, -6.262, 0.0], [-8.349, -6.262, 0.0], [-10.436, -6.262, 1.476], [-6.262, -6.262, 1.476], [-6.262, -2.087, 1.476], [-2.087, -2.087, 1.476], [-2.087, -4.174, 2.952], [-6.262, -4.174, 2.952], [-10.436, -8.349, 2.952], [-6.262, -8.349, 2.952], [-4.174, 0.0, 4.428], [0.0, 0.0, 4.428], [-4.174, -4.174, 4.428], [-8.349, -4.174, 4.428], [-8.346, -6.263, 5.928], [-4.186, -6.263, 5.885], [-4.17, -2.087, 5.926], [-8.345, -2.088, 5.926], [-2.084, -2.083, 7.4], [-6.258, -2.085, 7.399], [-10.472, -6.261, 7.35], [-6.236, -6.263, 7.374], [-6.252, 0.011, 8.86], [-10.417, -4.183, 8.857], [-2.057, 0.007, 8.9], [-6.227, -4.181, 8.894], [-8.325, -7.815, 10.276], [-8.314, -4.677, 10.289], [-4.132, -4.169, 10.388], [-8.313, -0.002, 10.402], [-4.516, -6.263, 12.269], [-8.46, -6.26, 12.312], [-5.397, -2.869, 12.502], [-1.227, -1.301, 12.516], [-9.716, -4.451, 12.624], [-9.711, -8.072, 12.628], [-7.831, -2.774, 12.892], [-3.585, -4.322, 12.919], [-3.642, -1.415, 12.911], [-11.924, -8.194, 12.936], [-6.606, -6.259, 13.362], [-10.328, -6.251, 13.887], [-1.811, -2.824, 14.043], [-5.979, -1.369, 14.04], [-5.974, -4.287, 14.066], [-5.951, -8.218, 14.086], [-8.384, -4.641, 14.789], [-8.375, -7.883, 14.772], [-4.282, -6.244, 14.825], [-8.33, -1.359, 14.995], [-4.16, -2.848, 15.008], [-10.832, -7.898, 15.732], [-2.468, -4.627, 15.779], [-6.605, -6.255, 15.802], [-2.42, -1.294, 15.997], [-6.59, -2.904, 16.017], [-9.044, -6.275, 16.676], [-4.872, -7.922, 16.69], [-4.905, -1.132, 16.692], [-9.067, -3.03, 16.752], [-4.862, -4.616, 16.774], [-11.461, -6.283, 17.642], [-7.312, -7.922, 17.67], [-7.307, -1.219, 17.74], [-3.138, -2.938, 17.753], [-7.311, -4.629, 17.681], [-5.551, -6.327, 18.584], [-9.732, -7.925, 18.624], [-1.386, -1.228, 18.59], [-5.541, -2.863, 18.617], [-9.694, -4.643, 18.654], [-7.968, -6.352, 19.599], [-12.132, -7.923, 19.564], [-3.804, -1.174, 19.645], [-7.972, -2.883, 19.587], [-3.802, -4.664, 19.538], [-10.382, -6.27, 20.472], [-6.23, -7.933, 20.518], [-6.207, -1.2, 20.572], [-2.063, -2.924, 20.465], [-6.248, -4.641, 20.385]]}, "structure_relaxed_in_r2scan": {"lattice_angstrom": [[-8.349, 0.0, 0.0], [-4.174, -8.349, 0.0], [1.672, -1.736, 36.961]], "species": ["Ni", "Ni", "Ni", "Ni", "Ni", "Ni", "Ni", "Ni", "Ni", "Ni", "Ta", "Ta", "Ta", "P", "Ta", "Ta", "P", "Ni", "Ni", "P", "Ni", "P", "Ni", "P", "Ni", "In", "In", "In", "In", "P", "P", "P", "P", "In", "In", "In", "In", "P", "P", "P", "P", "In", "In", "In", "In", "P", "P", "P", "P", "In", "In", "In", "In", "P", "P", "P", "P", "In", "In", "In", "In", "P", "P", "P", "P", "In", "In", "In", "In", "P", "P", "P", "P", "In", "In", "In", "In", "P", "P", "P", "P", "In", "In", "In", "In", "P", "Ni", "P", "P", "P", "P", "Ni", "Ni", "Ni", "Ni", "P", "Ni", "Ni", "Ni", "Ni", "Ni", "Ta", "Ta", "Ta", "Ta", "Ta", "Ni", "Ni", "Ni", "Ni", "Ni", "Ni", "Ni", "Ni", "Ni", "Ni", "Ta", "Ta", "Ta", "Ta", "Ta", "Ni", "Ni", "Ni", "Ni", "Ni", "Ni", "Ni", "Ni", "Ni", "Ni", "Ta", "Ta", "Ta", "Ta", "Ta"], "cartesian_positions_angstrom": [[-6.269, -4.549, -15.666], [-6.223, -1.233, -15.634], [-6.215, -7.8, -15.616], [-2.07, -2.882, -15.539], [-10.444, -6.166, -15.337], [-8.683, -1.33, -14.786], [-8.69, -7.858, -14.713], [-4.53, -5.932, -14.636], [-8.702, -4.541, -14.69], [-4.498, -2.949, -14.658], [-6.917, -3.021, -13.741], [-2.715, -1.204, -13.652], [-2.621, -4.332, -13.515], [-5.026, -7.868, -13.615], [-6.73, -0.043, -13.45], [-6.918, -6.235, -13.329], [-5.016, -4.362, -12.834], [-9.699, -6.33, -12.757], [-9.263, -2.504, -12.558], [-8.506, -8.141, -12.427], [-4.107, -6.318, -12.304], [-8.541, -4.556, -12.324], [-4.854, -2.045, -12.259], [-7.336, -1.617, -11.672], [-6.691, -3.824, -11.245], [-2.537, -2.154, -10.598], [-5.896, -6.456, -10.44], [-10.818, -6.347, -10.395], [-5.475, -2.002, -9.756], [-2.097, -0.124, -8.929], [-6.323, -4.324, -8.93], [-2.166, -4.198, -8.978], [-10.358, -8.208, -8.671], [-0.032, -0.067, -7.393], [-4.056, 0.097, -7.285], [-8.429, -4.172, -7.486], [-4.178, -4.232, -7.408], [-4.19, -6.303, -5.906], [-8.339, -6.174, -5.866], [-8.355, -2.134, -5.913], [-4.174, -2.099, -5.924], [-6.262, -2.087, -4.428], [-2.087, -2.087, -4.428], [-6.262, -6.262, -4.428], [-10.436, -6.262, -4.428], [-10.436, -8.349, -2.952], [-6.262, -8.349, -2.952], [-6.262, -4.174, -2.952], [-2.087, -4.174, -2.952], [-4.174, -4.174, -1.476], [-8.349, -4.174, -1.476], [0.0, 0.0, -1.476], [-4.174, 0.0, -1.476], [-4.174, -2.087, 0.0], [-8.349, -2.087, 0.0], [-4.174, -6.262, 0.0], [-8.349, -6.262, 0.0], [-10.436, -6.262, 1.476], [-6.262, -6.262, 1.476], [-6.262, -2.087, 1.476], [-2.087, -2.087, 1.476], [-2.087, -4.174, 2.952], [-6.262, -4.174, 2.952], [-10.436, -8.349, 2.952], [-6.262, -8.349, 2.952], [-4.174, 0.0, 4.428], [0.0, 0.0, 4.428], [-4.174, -4.174, 4.428], [-8.349, -4.174, 4.428], [-8.338, -6.262, 5.92], [-4.206, -6.262, 5.88], [-4.153, -2.086, 5.923], [-8.331, -2.088, 5.923], [-2.065, -2.07, 7.405], [-6.238, -2.102, 7.399], [-10.476, -6.262, 7.324], [-6.244, -6.264, 7.406], [-6.233, 0.014, 8.829], [-10.419, -4.19, 8.83], [-2.042, 0.007, 8.935], [-6.229, -4.181, 8.926], [-8.339, -7.81, 10.263], [-8.349, -4.714, 10.259], [-4.11, -4.265, 10.375], [-8.266, 0.076, 10.383], [-3.998, -6.261, 12.218], [-8.423, -6.258, 12.296], [-5.322, -2.889, 12.512], [-1.16, -1.296, 12.509], [-9.569, -4.342, 12.618], [-9.561, -8.185, 12.616], [-7.803, -2.762, 12.94], [-3.451, -4.21, 12.896], [-3.632, -1.42, 12.953], [-11.798, -8.317, 12.903], [-6.751, -6.263, 13.633], [-10.411, -6.262, 13.678], [-1.777, -2.78, 14.099], [-5.954, -1.406, 14.088], [-5.977, -4.275, 14.061], [-5.967, -8.248, 14.064], [-8.407, -4.674, 14.835], [-8.403, -7.854, 14.826], [-4.352, -6.255, 14.697], [-8.32, -1.31, 15.012], [-4.148, -2.881, 15.023], [-10.852, -7.819, 15.69], [-2.495, -4.708, 15.728], [-6.567, -6.272, 15.992], [-2.472, -1.267, 15.978], [-6.642, -2.915, 15.992], [-9.065, -6.275, 16.774], [-4.871, -7.955, 16.73], [-4.95, -1.162, 16.706], [-9.126, -3.015, 16.723], [-4.87, -4.579, 16.776], [-11.519, -6.274, 17.62], [-7.35, -7.963, 17.71], [-7.328, -1.231, 17.766], [-3.16, -2.931, 17.768], [-7.352, -4.584, 17.702], [-5.601, -6.302, 18.558], [-9.764, -7.948, 18.631], [-1.401, -1.246, 18.659], [-5.567, -2.862, 18.638], [-9.744, -4.594, 18.634], [-8.007, -6.321, 19.609], [-12.164, -7.904, 19.55], [-3.836, -1.194, 19.664], [-7.993, -2.9, 19.61], [-3.828, -4.655, 19.546], [-10.402, -6.268, 20.444], [-6.261, -7.926, 20.539], [-6.236, -1.186, 20.597], [-2.089, -2.934, 20.513], [-6.265, -4.631, 20.413]]}}, {"contact_face": "(101)", "contact_strains_percent": [-0.4, -1.0], "area_angstrom2": 104.6, "formula": "In48Ni81P57Ta32", "electron_barrier_eV": 0.3, "hole_barrier_eV": 1.03, "interface_energy_J_per_m2": 0.41, "k_mesh": [4, 2, 1], "largest_force_eV_per_angstrom": 0.094, "relaxation_settled": true, "thickest_mixed_layer_angstrom": 0.1, "contact_atoms": 113, "contact_atoms_over_3.6_angstrom_from_the_semiconductors": 58, "structure_from_the_learned_potential": {"lattice_angstrom": [[8.349, 0.0, 0.0], [0.0, 12.523, 0.0], [-3.894, 0.027, 38.515]], "species": ["Ni", "Ni", "Ni", "Ni", "Ni", "Ni", "Ni", "Ni", "Ta", "Ta", "Ta", "Ta", "Ta", "Ta", "Ta", "Ta", "Ni", "Ni", "Ni", "Ni", "Ni", "Ni", "Ni", "Ni", "Ni", "Ni", "Ni", "Ni", "Ni", "Ni", "Ni", "Ni", "P", "P", "P", "P", "P", "P", "Ni", "P", "In", "In", "In", "In", "In", "In", "P", "P", "P", "P", "P", "P", "In", "In", "In", "In", "In", "In", "P", "P", "P", "P", "P", "P", "In", "In", "In", "In", "In", "In", "P", "P", "P", "P", "P", "P", "In", "In", "In", "In", "In", "In", "P", "P", "P", "P", "P", "P", "In", "In", "In", "In", "In", "In", "P", "P", "P", "P", "P", "P", "In", "In", "In", "In", "In", "In", "P", "P", "P", "P", "P", "P", "In", "In", "In", "In", "In", "In", "P", "P", "P", "P", "P", "P", "In", "In", "In", "In", "In", "In", "P", "P", "P", "P", "P", "P", "P", "P", "Ni", "Ni", "Ni", "Ni", "Ni", "Ni", "Ni", "Ni", "Ni", "Ni", "Ni", "Ni", "Ni", "Ni", "Ni", "Ni", "Ta", "Ta", "Ta", "Ta", "Ta", "Ta", "Ta", "Ta", "Ni", "Ni", "Ni", "Ni", "Ni", "Ni", "Ni", "Ni", "Ni", "Ni", "Ni", "Ni", "Ni", "Ni", "Ni", "Ni", "Ta", "Ta", "Ta", "Ta", "Ta", "Ta", "Ta", "Ta", "Ni", "Ni", "Ni", "Ni", "Ni", "Ni", "Ni", "Ni", "Ni", "Ni", "Ni", "Ni", "Ni", "Ni", "Ni", "Ni", "Ta", "Ta", "Ta", "Ta", "Ta", "Ta", "Ta", "Ta", "Ni", "Ni", "Ni", "Ni", "Ni", "Ni", "Ni", "Ni"], "cartesian_positions_angstrom": [[6.874, 1.376, -15.877], [2.692, 9.078, -15.777], [2.709, 2.875, -15.791], [6.872, 7.537, -15.758], [6.836, 10.541, -15.689], [6.861, 4.345, -15.705], [2.661, 12.237, -15.676], [2.668, 5.872, -15.652], [5.065, 12.238, -14.861], [0.914, 1.303, -14.823], [0.898, 7.537, -14.801], [5.073, 5.928, -14.788], [5.087, 9.057, -14.785], [5.089, 2.828, -14.808], [0.892, 4.334, -14.771], [0.882, 10.611, -14.695], [7.421, 12.321, -14.058], [3.281, 10.578, -13.806], [3.264, 7.546, -13.793], [7.47, 5.99, -13.782], [3.32, 1.443, -13.735], [7.378, 2.711, -13.736], [7.419, 9.025, -13.663], [3.241, 4.2, -13.622], [5.623, 10.734, -12.842], [1.681, 12.336, -12.861], [1.488, 5.944, -12.786], [1.54, 9.042, -12.744], [5.57, 7.369, -12.726], [5.689, 1.088, -12.743], [5.675, 4.515, -12.716], [1.263, 2.604, -12.678], [3.916, 12.215, -12.419], [8.153, 4.326, -12.362], [3.796, 5.932, -12.349], [4.03, 9.088, -12.306], [8.214, 7.526, -12.276], [8.06, 0.931, -12.269], [8.116, 10.99, -12.25], [4.294, 2.776, -12.175], [6.282, 6.222, -10.478], [1.541, 10.55, -10.476], [6.498, 10.335, -10.404], [2.15, 2.152, -10.36], [6.26, 1.906, -10.3], [1.984, 6.318, -10.274], [6.327, 4.118, -8.943], [2.108, 12.548, -8.907], [2.058, 8.472, -8.918], [6.251, 8.278, -8.878], [2.121, 4.217, -8.813], [6.244, 12.386, -8.781], [4.148, 12.5, -7.361], [4.242, 4.184, -7.392], [4.153, 8.364, -7.421], [0.026, 12.536, -7.382], [0.015, 4.169, -7.368], [-0.008, 8.339, -7.386], [4.176, 2.091, -5.917], [4.18, 6.274, -5.927], [4.167, 10.416, -5.9], [0.001, 2.087, -5.903], [-0.001, 6.258, -5.908], [0.006, 10.434, -5.915], [6.262, 10.436, -4.428], [6.262, 2.087, -4.428], [6.262, 6.262, -4.428], [2.087, 10.436, -4.428], [2.087, 2.087, -4.428], [2.087, 6.262, -4.428], [6.262, 0.0, -2.952], [6.262, 4.174, -2.952], [6.262, 8.349, -2.952], [2.087, 0.0, -2.952], [2.087, 4.174, -2.952], [2.087, 8.349, -2.952], [0.0, 8.349, -1.476], [0.0, 12.524, -1.476], [0.0, 4.174, -1.476], [4.174, 8.349, -1.476], [4.174, 12.524, -1.476], [4.174, 4.174, -1.476], [0.0, 10.436, 0.0], [0.0, 2.087, 0.0], [0.0, 6.262, 0.0], [4.174, 10.436, 0.0], [4.174, 2.087, 0.0], [4.174, 6.262, 0.0], [2.087, 6.262, 1.476], [2.087, 10.436, 1.476], [2.087, 2.087, 1.476], [6.262, 6.262, 1.476], [6.262, 10.436, 1.476], [6.262, 2.087, 1.476], [2.087, 8.349, 2.952], [2.087, 0.0, 2.952], [2.087, 4.174, 2.952], [6.262, 8.349, 2.952], [6.262, 0.0, 2.952], [6.262, 4.174, 2.952], [4.174, 4.174, 4.428], [4.174, 8.349, 4.428], [4.174, 12.524, 4.428], [0.0, 4.174, 4.428], [0.0, 8.349, 4.428], [0.0, 0.0, 4.428], [4.164, 6.264, 5.888], [4.162, 10.427, 5.926], [4.199, 2.088, 5.916], [-0.01, 6.269, 5.927], [-0.012, 10.432, 5.888], [0.024, 2.085, 5.917], [6.287, 2.053, 7.396], [6.218, 6.266, 7.381], [6.28, 10.364, 7.378], [2.112, 2.125, 7.395], [2.108, 6.336, 7.38], [2.042, 10.432, 7.381], [2.079, 4.235, 8.841], [6.245, 12.463, 8.839], [6.321, 4.155, 8.864], [2.14, 0.021, 8.86], [6.13, 8.312, 8.915], [1.957, 8.385, 8.917], [8.37, 12.452, 10.283], [4.203, 4.244, 10.291], [8.352, 4.761, 10.341], [8.196, 7.804, 10.381], [4.024, 8.905, 10.378], [4.166, 11.95, 10.344], [1.074, 10.722, 12.344], [5.252, 5.976, 12.358], [5.914, 2.85, 12.531], [1.738, 1.324, 12.523], [1.646, 4.357, 12.532], [5.822, 12.341, 12.525], [6.052, 9.055, 12.582], [1.876, 7.639, 12.588], [4.394, 10.549, 12.595], [0.218, 6.149, 12.602], [8.191, 12.508, 12.821], [4.015, 4.192, 12.828], [4.095, 7.781, 12.825], [8.268, 8.917, 12.826], [4.097, 1.371, 12.882], [8.268, 2.803, 12.891], [2.325, 12.076, 13.716], [6.496, 4.622, 13.727], [2.343, 9.389, 13.806], [6.518, 7.316, 13.822], [2.41, 5.956, 13.89], [6.587, 10.745, 13.876], [2.272, 2.853, 14.05], [6.448, 1.31, 14.053], [0.475, 4.499, 14.898], [4.651, 12.193, 14.896], [4.699, 9.161, 14.903], [0.52, 7.54, 14.909], [4.683, 5.982, 14.958], [0.512, 10.714, 14.95], [4.651, 2.896, 14.963], [0.478, 1.267, 14.966], [2.91, 7.611, 15.791], [7.089, 9.112, 15.79], [7.066, 2.994, 15.823], [2.887, 1.17, 15.83], [7.033, 5.97, 15.919], [2.874, 10.718, 15.903], [7.037, 12.188, 15.931], [2.865, 4.485, 15.928], [1.109, 9.087, 16.849], [5.268, 10.62, 16.903], [1.077, 12.249, 16.939], [5.304, 1.311, 16.782], [1.128, 2.853, 16.79], [5.25, 4.401, 16.95], [1.091, 6.057, 16.888], [5.284, 7.641, 16.845], [3.491, 9.118, 17.865], [7.658, 10.646, 17.868], [3.504, 12.253, 17.856], [7.667, 1.323, 17.835], [3.494, 2.824, 17.842], [7.676, 4.423, 17.853], [3.491, 6.042, 17.837], [7.665, 7.587, 17.851], [5.872, 9.091, 18.921], [1.722, 10.637, 18.837], [5.917, 12.292, 18.785], [1.719, 1.324, 18.842], [5.871, 2.791, 18.871], [1.74, 4.414, 18.78], [5.923, 6.06, 18.787], [1.719, 7.598, 18.87], [8.268, 9.111, 19.877], [4.128, 10.736, 19.798], [8.302, 12.242, 19.765], [4.102, 1.224, 19.877], [8.278, 2.869, 19.818], [4.15, 4.48, 19.721], [8.319, 5.994, 19.764], [4.111, 7.511, 19.86], [2.345, 9.114, 20.803], [6.514, 10.712, 20.822], [2.337, 12.229, 20.79], [6.518, 1.268, 20.798], [2.352, 2.893, 20.748], [6.537, 4.447, 20.762], [2.362, 5.974, 20.793], [6.527, 7.517, 20.824], [4.764, 9.148, 21.746], [0.562, 10.7, 21.788], [4.702, 12.18, 21.886], [0.561, 1.291, 21.738], [4.779, 2.932, 21.686], [0.589, 4.462, 21.754], [4.741, 5.926, 21.817], [0.562, 7.482, 21.8]]}, "structure_relaxed_in_r2scan": {"lattice_angstrom": [[8.349, 0.0, 0.0], [0.0, 12.523, 0.0], [-3.879, 0.033, 38.506]], "species": ["Ni", "Ni", "Ni", "Ni", "Ni", "Ni", "Ni", "Ni", "Ta", "Ta", "Ta", "Ta", "Ta", "Ta", "Ta", "Ta", "Ni", "Ni", "Ni", "Ni", "Ni", "Ni", "Ni", "Ni", "Ni", "Ni", "Ni", "Ni", "Ni", "Ni", "Ni", "Ni", "P", "P", "P", "P", "P", "P", "Ni", "P", "In", "In", "In", "In", "In", "In", "P", "P", "P", "P", "P", "P", "In", "In", "In", "In", "In", "In", "P", "P", "P", "P", "P", "P", "In", "In", "In", "In", "In", "In", "P", "P", "P", "P", "P", "P", "In", "In", "In", "In", "In", "In", "P", "P", "P", "P", "P", "P", "In", "In", "In", "In", "In", "In", "P", "P", "P", "P", "P", "P", "In", "In", "In", "In", "In", "In", "P", "P", "P", "P", "P", "P", "In", "In", "In", "In", "In", "In", "P", "P", "P", "P", "P", "P", "In", "In", "In", "In", "In", "In", "P", "P", "P", "P", "P", "P", "P", "P", "Ni", "Ni", "Ni", "Ni", "Ni", "Ni", "Ni", "Ni", "Ni", "Ni", "Ni", "Ni", "Ni", "Ni", "Ni", "Ni", "Ta", "Ta", "Ta", "Ta", "Ta", "Ta", "Ta", "Ta", "Ni", "Ni", "Ni", "Ni", "Ni", "Ni", "Ni", "Ni", "Ni", "Ni", "Ni", "Ni", "Ni", "Ni", "Ni", "Ni", "Ta", "Ta", "Ta", "Ta", "Ta", "Ta", "Ta", "Ta", "Ni", "Ni", "Ni", "Ni", "Ni", "Ni", "Ni", "Ni", "Ni", "Ni", "Ni", "Ni", "Ni", "Ni", "Ni", "Ni", "Ta", "Ta", "Ta", "Ta", "Ta", "Ta", "Ta", "Ta", "Ni", "Ni", "Ni", "Ni", "Ni", "Ni", "Ni", "Ni"], "cartesian_positions_angstrom": [[6.828, 1.362, -15.844], [2.645, 9.064, -15.739], [2.68, 2.862, -15.748], [6.834, 7.477, -15.745], [6.807, 10.584, -15.692], [6.832, 4.416, -15.69], [2.629, 12.285, -15.658], [2.649, 5.875, -15.658], [5.05, 12.266, -14.856], [0.877, 1.318, -14.81], [0.88, 7.528, -14.807], [5.043, 5.929, -14.79], [5.092, 9.05, -14.784], [5.073, 2.841, -14.803], [0.867, 4.35, -14.773], [0.856, 10.629, -14.701], [7.415, 12.309, -14.051], [3.309, 10.619, -13.9], [3.244, 7.52, -13.811], [7.46, 6.03, -13.77], [3.316, 1.45, -13.684], [7.365, 2.75, -13.78], [7.426, 8.991, -13.69], [3.243, 4.202, -13.585], [5.609, 10.72, -12.848], [1.7, 12.305, -12.913], [1.474, 5.909, -12.787], [1.594, 9.103, -12.798], [5.506, 7.383, -12.72], [5.712, 1.074, -12.745], [5.691, 4.568, -12.688], [1.2, 2.634, -12.655], [3.924, 12.195, -12.372], [8.107, 4.348, -12.341], [3.79, 5.948, -12.304], [3.988, 9.115, -12.33], [8.324, 7.566, -12.248], [8.08, 0.898, -12.254], [8.108, 11.004, -12.232], [4.393, 2.776, -12.153], [6.322, 6.197, -10.5], [1.574, 10.556, -10.507], [6.528, 10.351, -10.393], [2.187, 2.125, -10.394], [6.293, 1.891, -10.29], [1.997, 6.324, -10.27], [6.327, 4.108, -8.943], [2.114, 12.545, -8.904], [2.066, 8.474, -8.92], [6.244, 8.265, -8.907], [2.136, 4.2, -8.844], [6.234, 12.388, -8.767], [4.142, 12.505, -7.349], [4.245, 4.18, -7.394], [4.156, 8.36, -7.426], [0.03, 12.535, -7.386], [0.029, 4.163, -7.384], [-0.009, 8.331, -7.405], [4.175, 2.094, -5.904], [4.18, 6.274, -5.922], [4.17, 10.413, -5.894], [0.003, 2.087, -5.899], [0.001, 6.255, -5.911], [0.004, 10.427, -5.916], [6.262, 10.436, -4.428], [6.262, 2.087, -4.428], [6.262, 6.262, -4.428], [2.087, 10.436, -4.428], [2.087, 2.087, -4.428], [2.087, 6.262, -4.428], [6.262, 0.0, -2.952], [6.262, 4.174, -2.952], [6.262, 8.349, -2.952], [2.087, 0.0, -2.952], [2.087, 4.174, -2.952], [2.087, 8.349, -2.952], [0.0, 8.349, -1.476], [0.0, 12.524, -1.476], [0.0, 4.174, -1.476], [4.174, 8.349, -1.476], [4.174, 12.524, -1.476], [4.174, 4.174, -1.476], [0.0, 10.436, 0.0], [0.0, 2.087, 0.0], [0.0, 6.262, 0.0], [4.174, 10.436, 0.0], [4.174, 2.087, 0.0], [4.174, 6.262, 0.0], [2.087, 6.262, 1.476], [2.087, 10.436, 1.476], [2.087, 2.087, 1.476], [6.262, 6.262, 1.476], [6.262, 10.436, 1.476], [6.262, 2.087, 1.476], [2.087, 8.349, 2.952], [2.087, 0.0, 2.952], [2.087, 4.174, 2.952], [6.262, 8.349, 2.952], [6.262, 0.0, 2.952], [6.262, 4.174, 2.952], [4.174, 4.174, 4.428], [4.174, 8.349, 4.428], [4.174, 12.524, 4.428], [0.0, 4.174, 4.428], [0.0, 8.349, 4.428], [0.0, 0.0, 4.428], [4.186, 6.264, 5.885], [4.177, 10.428, 5.926], [4.212, 2.091, 5.913], [0.004, 6.27, 5.928], [0.01, 10.434, 5.884], [0.038, 2.085, 5.913], [6.305, 2.054, 7.39], [6.238, 6.257, 7.393], [6.303, 10.364, 7.378], [2.13, 2.126, 7.39], [2.13, 6.334, 7.381], [2.062, 10.441, 7.392], [2.14, 4.231, 8.847], [6.31, 12.469, 8.84], [6.35, 4.145, 8.876], [2.172, 0.031, 8.872], [6.164, 8.312, 8.923], [1.99, 8.387, 8.925], [8.42, 12.477, 10.313], [4.251, 4.218, 10.324], [8.415, 4.78, 10.303], [8.232, 7.788, 10.38], [4.059, 8.916, 10.378], [4.236, 11.926, 10.3], [1.081, 10.732, 12.312], [5.26, 5.962, 12.322], [5.87, 2.851, 12.511], [1.694, 1.324, 12.502], [1.602, 4.343, 12.514], [5.776, 12.355, 12.501], [6.049, 9.052, 12.567], [1.875, 7.64, 12.575], [4.406, 10.523, 12.559], [0.228, 6.172, 12.57], [8.151, 12.494, 12.854], [3.973, 4.204, 12.869], [4.069, 7.745, 12.838], [8.243, 8.949, 12.835], [4.06, 1.375, 12.942], [8.233, 2.8, 12.949], [2.302, 12.077, 13.692], [6.473, 4.618, 13.706], [2.336, 9.395, 13.784], [6.507, 7.307, 13.792], [2.364, 5.953, 13.926], [6.548, 10.744, 13.904], [2.241, 2.842, 14.054], [6.417, 1.319, 14.05], [0.446, 4.495, 14.909], [4.625, 12.19, 14.898], [4.68, 9.155, 14.908], [0.5, 7.549, 14.912], [4.667, 5.986, 14.959], [0.498, 10.711, 14.952], [4.642, 2.894, 14.984], [0.468, 1.263, 14.978], [2.896, 7.644, 15.766], [7.072, 9.072, 15.765], [7.057, 2.956, 15.825], [2.884, 1.193, 15.82], [7.033, 6.013, 15.9], [2.864, 10.685, 15.893], [7.038, 12.218, 15.899], [2.859, 4.455, 15.907], [1.099, 9.112, 16.853], [5.283, 10.659, 16.859], [1.085, 12.236, 16.906], [5.297, 1.27, 16.787], [1.122, 2.865, 16.79], [5.26, 4.444, 16.907], [1.108, 6.046, 16.842], [5.274, 7.607, 16.849], [3.491, 9.13, 17.868], [7.657, 10.666, 17.87], [3.506, 12.248, 17.868], [7.664, 1.304, 17.852], [3.49, 2.835, 17.846], [7.679, 4.437, 17.852], [3.493, 6.035, 17.844], [7.663, 7.579, 17.864], [5.88, 9.131, 18.874], [1.722, 10.678, 18.82], [5.897, 12.252, 18.812], [1.71, 1.293, 18.826], [5.885, 2.826, 18.811], [1.728, 4.447, 18.775], [5.902, 6.032, 18.804], [1.71, 7.568, 18.843], [8.275, 9.133, 19.853], [4.104, 10.698, 19.837], [8.284, 12.241, 19.806], [4.099, 1.279, 19.846], [8.278, 2.869, 19.799], [4.126, 4.442, 19.751], [8.294, 6.001, 19.804], [4.108, 7.562, 19.84], [2.32, 9.122, 20.802], [6.489, 10.707, 20.837], [2.321, 12.239, 20.795], [6.494, 1.293, 20.794], [2.334, 2.893, 20.75], [6.515, 4.434, 20.764], [2.34, 5.989, 20.783], [6.505, 7.543, 20.81], [4.723, 9.126, 21.795], [0.512, 10.684, 21.848], [4.69, 12.232, 21.864], [0.545, 1.333, 21.742], [4.742, 2.925, 21.738], [0.564, 4.427, 21.766], [4.733, 5.947, 21.794], [0.538, 7.525, 21.812]]}}, {"contact_face": "(001)", "contact_strains_percent": [-1.1, -1.1], "area_angstrom2": 87.1, "formula": "In40Ni72P47Ta27", "electron_barrier_eV": 0.38, "hole_barrier_eV": 0.95, "interface_energy_J_per_m2": 0.81, "rough_electron_barriers_at_the_semiconductors_upper_and_lower_faces_from_the_field_in_its_middle_eV": [0.28, 0.49], "k_mesh": [4, 4, 1], "largest_force_eV_per_angstrom": 0.059, "relaxation_settled": true, "thickest_mixed_layer_angstrom": 1.2, "contact_atoms": 99, "contact_atoms_over_3.6_angstrom_from_the_semiconductors": 60, "structure_from_the_learned_potential": {"lattice_angstrom": [[4.174, 8.349, 0.0], [-8.349, 4.174, 0.0], [-1.301, 2.682, 38.826]], "species": ["Ta", "Ta", "Ta", "Ta", "Ta", "Ta", "Ta", "Ta", "Ta", "Ni", "Ni", "Ni", "Ni", "Ni", "Ni", "Ni", "Ni", "Ni", "P", "Ni", "P", "Ni", "Ni", "Ni", "Ni", "Ni", "Ni", "Ni", "P", "P", "P", "P", "Ni", "In", "In", "In", "In", "In", "P", "P", "P", "P", "P", "In", "In", "In", "In", "In", "P", "P", "P", "P", "P", "In", "In", "In", "In", "In", "P", "P", "P", "P", "P", "In", "In", "In", "In", "In", "P", "P", "P", "P", "P", "In", "In", "In", "In", "In", "P", "P", "P", "P", "P", "In", "In", "In", "In", "In", "P", "P", "P", "P", "P", "In", "In", "In", "In", "In", "P", "P", "P", "P", "P", "In", "In", "In", "In", "In", "P", "P", "P", "P", "P", "P", "Ni", "Ni", "Ni", "Ni", "Ni", "Ni", "Ni", "Ni", "Ni", "Ni", "Ni", "Ni", "Ni", "Ni", "Ni", "Ni", "Ni", "Ni", "Ta", "Ta", "Ta", "Ta", "Ta", "Ta", "Ta", "Ta", "Ta", "Ni", "Ni", "Ni", "Ni", "Ni", "Ni", "Ni", "Ni", "Ni", "Ni", "Ni", "Ni", "Ni", "Ni", "Ni", "Ni", "Ni", "Ni", "Ta", "Ta", "Ta", "Ta", "Ta", "Ta", "Ta", "Ta", "Ta", "Ni", "Ni", "Ni", "Ni", "Ni", "Ni", "Ni", "Ni", "Ni", "Ni", "Ni", "Ni", "Ni", "Ni", "Ni", "Ni", "Ni", "Ni"], "cartesian_positions_angstrom": [[-3.436, 7.92, -15.693], [0.827, 2.269, -15.529], [-0.751, 6.464, -15.415], [-2.105, 3.759, -15.448], [-4.863, 5.014, -15.491], [-2.042, 10.536, -15.466], [2.108, 5.033, -15.476], [0.799, 9.212, -15.365], [3.402, 7.892, -15.344], [-5.322, 7.146, -14.313], [-4.156, 9.868, -14.27], [-6.992, 4.317, -14.244], [-4.166, 2.938, -14.194], [0.082, 4.28, -14.126], [-2.93, 6.008, -14.129], [-1.06, 2.048, -13.93], [1.181, 6.768, -13.801], [-2.326, 8.455, -13.537], [2.112, 8.647, -13.114], [-0.02, 9.141, -12.912], [-0.877, 7.071, -12.856], [-2.35, 4.014, -12.845], [-4.959, 4.863, -12.774], [2.292, 4.783, -12.793], [-7.032, 6.448, -12.784], [-2.137, 10.797, -12.667], [3.59, 7.199, -12.462], [-4.177, 7.133, -12.208], [-3.91, 9.281, -12.137], [-7.244, 4.4, -12.09], [-4.162, 2.875, -11.999], [-0.465, 3.18, -12.01], [-0.209, 5.325, -11.934], [-2.412, 6.134, -10.557], [1.807, 6.179, -10.55], [-5.743, 6.304, -10.375], [-2.124, 2.174, -10.258], [-2.021, 10.396, -10.126], [2.054, 8.283, -9.002], [-2.058, 8.208, -8.883], [-6.237, 8.35, -8.872], [-6.22, 4.238, -8.812], [-2.136, 4.255, -8.771], [0.021, 8.31, -7.403], [-4.182, 4.174, -7.278], [-4.16, 8.368, -7.394], [-0.033, 0.015, -7.438], [0.025, 4.169, -7.4], [-4.173, 2.042, -5.898], [-4.174, 6.296, -5.881], [-4.172, 10.461, -5.93], [-0.012, 2.08, -5.923], [0.013, 6.246, -5.904], [2.087, 6.262, -4.428], [-2.087, 2.087, -4.428], [-2.087, 6.262, -4.428], [-2.087, 10.436, -4.428], [-6.262, 6.262, -4.428], [2.087, 8.349, -2.952], [-2.087, 4.174, -2.952], [-2.087, 8.349, -2.952], [-6.262, 4.174, -2.952], [2.087, 4.174, -2.952], [-4.174, 8.349, -1.476], [0.0, 0.0, -1.476], [0.0, 4.174, -1.476], [0.0, 8.349, -1.476], [-4.174, 4.174, -1.476], [-4.174, 10.436, 0.0], [0.0, 2.087, 0.0], [0.0, 6.262, 0.0], [-4.174, 2.087, 0.0], [-4.174, 6.262, 0.0], [-2.087, 6.262, 1.476], [-2.087, 10.436, 1.476], [-6.262, 6.262, 1.476], [2.087, 6.262, 1.476], [-2.087, 2.087, 1.476], [-2.087, 8.349, 2.952], [-6.262, 4.174, 2.952], [2.087, 4.174, 2.952], [2.087, 8.349, 2.952], [-2.087, 4.174, 2.952], [0.0, 4.174, 4.428], [0.0, 8.349, 4.428], [-4.174, 4.174, 4.428], [-4.174, 8.349, 4.428], [0.0, 0.0, 4.428], [-0.003, 6.264, 5.957], [-4.183, 2.077, 5.926], [-4.185, 6.262, 5.89], [-4.182, 10.432, 5.876], [0.017, 2.096, 5.923], [-6.236, 6.281, 7.402], [2.134, 6.21, 7.39], [-2.078, 2.075, 7.373], [-2.143, 6.323, 7.388], [-2.127, 10.413, 7.369], [-6.334, 4.157, 8.793], [-2.12, 4.195, 8.842], [-6.07, 8.341, 8.928], [2.128, 8.321, 8.865], [-2.281, 8.381, 8.919], [-0.079, 8.188, 10.143], [0.07, 4.302, 10.156], [-4.227, 3.998, 10.264], [-0.031, 0.037, 10.448], [-4.166, 8.46, 10.924], [1.615, 5.847, 12.005], [-2.689, 10.887, 12.027], [-5.286, 5.719, 12.023], [0.328, 9.965, 12.022], [-0.1, 2.473, 12.023], [-1.416, 6.613, 12.03], [-4.767, 10.691, 12.712], [-4.891, 3.51, 12.739], [-7.314, 4.848, 12.756], [-3.466, 6.684, 12.776], [-0.338, 4.797, 12.782], [0.576, 7.708, 12.778], [-6.285, 7.654, 12.801], [-1.832, 8.962, 12.839], [-2.073, 2.44, 12.919], [-2.724, 4.501, 14.121], [2.866, 8.547, 14.117], [-4.159, 8.618, 14.132], [1.586, 5.7, 14.166], [-1.31, 6.854, 14.193], [-2.679, 11.091, 14.188], [-5.357, 5.635, 14.189], [0.118, 9.848, 14.188], [0.087, 2.695, 14.19], [-6.161, 7.734, 15.45], [0.806, 7.744, 15.457], [-1.984, 9.052, 15.463], [-2.022, 2.235, 15.489], [-0.549, 4.881, 15.468], [-4.725, 3.574, 15.48], [-7.516, 4.888, 15.48], [-4.769, 10.606, 15.483], [-3.4, 6.436, 15.514], [-2.662, 4.406, 16.79], [0.099, 2.74, 16.778], [-5.458, 5.641, 16.786], [0.057, 9.801, 16.782], [2.851, 8.573, 16.782], [-2.577, 11.124, 16.774], [-1.238, 6.929, 16.782], [1.541, 5.655, 16.762], [-4.16, 8.553, 16.791], [-4.688, 3.567, 18.096], [-2.075, 2.286, 18.101], [-7.517, 4.856, 18.088], [-1.995, 9.003, 18.084], [0.809, 7.735, 18.081], [-4.746, 10.676, 18.076], [-3.402, 6.469, 18.101], [-0.509, 4.864, 18.089], [-6.206, 7.705, 18.082], [-2.607, 11.183, 19.387], [0.084, 9.804, 19.43], [2.86, 8.514, 19.403], [-4.117, 8.48, 19.402], [-1.264, 7.004, 19.423], [1.53, 5.651, 19.38], [-5.453, 5.633, 19.421], [-2.661, 4.339, 19.421], [0.087, 2.809, 19.423], [-4.628, 3.556, 20.761], [-2.121, 2.315, 20.775], [-7.527, 4.854, 20.73], [-2.023, 9.042, 20.739], [0.813, 7.71, 20.738], [-4.713, 10.673, 20.662], [-3.398, 6.436, 20.738], [-0.52, 4.9, 20.731], [-6.215, 7.665, 20.729], [-2.491, 11.193, 22.032], [0.03, 9.762, 22.102], [2.836, 8.636, 22.016], [-4.155, 8.479, 22.01], [-1.287, 7.015, 22.069], [1.579, 5.62, 21.958], [-5.436, 5.58, 22.054], [-2.642, 4.425, 22.124], [0.037, 2.719, 22.045]]}, "structure_relaxed_in_r2scan": {"lattice_angstrom": [[4.174, 8.349, 0.0], [-8.349, 4.174, 0.0], [-1.31, 2.692, 38.81]], "species": ["Ta", "Ta", "Ta", "Ta", "Ta", "Ta", "Ta", "Ta", "Ta", "Ni", "Ni", "Ni", "Ni", "Ni", "Ni", "Ni", "Ni", "Ni", "P", "Ni", "P", "Ni", "Ni", "Ni", "Ni", "Ni", "Ni", "Ni", "P", "P", "P", "P", "Ni", "In", "In", "In", "In", "In", "P", "P", "P", "P", "P", "In", "In", "In", "In", "In", "P", "P", "P", "P", "P", "In", "In", "In", "In", "In", "P", "P", "P", "P", "P", "In", "In", "In", "In", "In", "P", "P", "P", "P", "P", "In", "In", "In", "In", "In", "P", "P", "P", "P", "P", "In", "In", "In", "In", "In", "P", "P", "P", "P", "P", "In", "In", "In", "In", "In", "P", "P", "P", "P", "P", "In", "In", "In", "In", "In", "P", "P", "P", "P", "P", "P", "Ni", "Ni", "Ni", "Ni", "Ni", "Ni", "Ni", "Ni", "Ni", "Ni", "Ni", "Ni", "Ni", "Ni", "Ni", "Ni", "Ni", "Ni", "Ta", "Ta", "Ta", "Ta", "Ta", "Ta", "Ta", "Ta", "Ta", "Ni", "Ni", "Ni", "Ni", "Ni", "Ni", "Ni", "Ni", "Ni", "Ni", "Ni", "Ni", "Ni", "Ni", "Ni", "Ni", "Ni", "Ni", "Ta", "Ta", "Ta", "Ta", "Ta", "Ta", "Ta", "Ta", "Ta", "Ni", "Ni", "Ni", "Ni", "Ni", "Ni", "Ni", "Ni", "Ni", "Ni", "Ni", "Ni", "Ni", "Ni", "Ni", "Ni", "Ni", "Ni"], "cartesian_positions_angstrom": [[-3.434, 7.895, -15.68], [0.819, 2.278, -15.515], [-0.704, 6.518, -15.425], [-2.086, 3.753, -15.436], [-4.832, 5.021, -15.512], [-2.036, 10.533, -15.469], [2.112, 5.045, -15.451], [0.813, 9.175, -15.347], [3.408, 7.899, -15.328], [-5.337, 7.121, -14.325], [-4.144, 9.876, -14.28], [-6.951, 4.33, -14.246], [-4.177, 2.942, -14.201], [0.059, 4.325, -14.125], [-2.85, 5.993, -14.17], [-1.052, 2.07, -13.896], [1.153, 6.741, -13.672], [-2.293, 8.464, -13.542], [2.164, 8.611, -13.149], [0.034, 9.08, -12.929], [-0.925, 7.034, -12.849], [-2.38, 4.018, -12.802], [-4.959, 4.827, -12.744], [2.316, 4.769, -12.784], [-7.028, 6.458, -12.79], [-2.128, 10.805, -12.677], [3.636, 7.172, -12.45], [-4.169, 7.1, -12.231], [-3.89, 9.241, -12.183], [-7.221, 4.426, -12.094], [-4.159, 2.803, -12.008], [-0.475, 3.16, -11.989], [-0.23, 5.309, -11.937], [-2.401, 6.134, -10.555], [1.796, 6.198, -10.575], [-5.746, 6.306, -10.382], [-2.146, 2.183, -10.243], [-2.024, 10.428, -10.127], [2.048, 8.29, -9.006], [-2.065, 8.224, -8.9], [-6.249, 8.368, -8.898], [-6.225, 4.256, -8.798], [-2.166, 4.25, -8.761], [0.01, 8.317, -7.41], [-4.2, 4.172, -7.255], [-4.169, 8.381, -7.412], [-0.041, 0.017, -7.433], [0.014, 4.176, -7.415], [-4.174, 2.036, -5.886], [-4.177, 6.311, -5.881], [-4.175, 10.462, -5.924], [-0.015, 2.089, -5.923], [0.01, 6.25, -5.906], [2.087, 6.262, -4.428], [-2.087, 2.087, -4.428], [-2.087, 6.262, -4.428], [-2.087, 10.436, -4.428], [-6.262, 6.262, -4.428], [2.087, 8.349, -2.952], [-2.087, 4.174, -2.952], [-2.087, 8.349, -2.952], [-6.262, 4.174, -2.952], [2.087, 4.174, -2.952], [-4.174, 8.349, -1.476], [0.0, 0.0, -1.476], [0.0, 4.174, -1.476], [0.0, 8.349, -1.476], [-4.174, 4.174, -1.476], [-4.174, 10.436, 0.0], [0.0, 2.087, 0.0], [0.0, 6.262, 0.0], [-4.174, 2.087, 0.0], [-4.174, 6.262, 0.0], [-2.087, 6.262, 1.476], [-2.087, 10.436, 1.476], [-6.262, 6.262, 1.476], [2.087, 6.262, 1.476], [-2.087, 2.087, 1.476], [-2.087, 8.349, 2.952], [-6.262, 4.174, 2.952], [2.087, 4.174, 2.952], [2.087, 8.349, 2.952], [-2.087, 4.174, 2.952], [0.0, 4.174, 4.428], [0.0, 8.349, 4.428], [-4.174, 4.174, 4.428], [-4.174, 8.349, 4.428], [0.0, 0.0, 4.428], [-0.013, 6.263, 5.952], [-4.182, 2.077, 5.917], [-4.184, 6.261, 5.891], [-4.19, 10.427, 5.876], [0.009, 2.093, 5.918], [-6.243, 6.27, 7.397], [2.118, 6.194, 7.397], [-2.084, 2.074, 7.38], [-2.145, 6.314, 7.409], [-2.125, 10.394, 7.36], [-6.347, 4.138, 8.787], [-2.122, 4.184, 8.867], [-6.103, 8.319, 8.939], [2.113, 8.312, 8.871], [-2.264, 8.384, 8.945], [-0.07, 8.145, 10.192], [0.055, 4.26, 10.216], [-4.251, 3.958, 10.261], [-0.028, -0.013, 10.444], [-4.178, 8.514, 10.9], [1.6, 5.906, 11.981], [-2.644, 10.857, 12.03], [-5.275, 5.695, 12.015], [0.383, 9.957, 12.03], [-0.154, 2.378, 12.02], [-1.456, 6.52, 12.034], [-4.749, 10.688, 12.683], [-4.845, 3.507, 12.755], [-7.314, 4.815, 12.75], [-3.505, 6.744, 12.76], [-0.335, 4.753, 12.806], [0.529, 7.714, 12.762], [-6.197, 7.673, 12.792], [-1.833, 8.946, 12.858], [-2.092, 2.568, 12.921], [-2.726, 4.539, 14.132], [2.854, 8.528, 14.111], [-4.122, 8.636, 14.148], [1.589, 5.73, 14.14], [-1.333, 6.869, 14.188], [-2.674, 11.115, 14.184], [-5.354, 5.636, 14.183], [0.155, 9.848, 14.188], [0.113, 2.702, 14.168], [-6.142, 7.753, 15.426], [0.807, 7.743, 15.453], [-1.966, 9.077, 15.458], [-1.99, 2.242, 15.477], [-0.567, 4.896, 15.464], [-4.708, 3.588, 15.474], [-7.521, 4.894, 15.477], [-4.767, 10.615, 15.477], [-3.399, 6.448, 15.527], [-2.664, 4.37, 16.791], [0.14, 2.798, 16.762], [-5.472, 5.639, 16.773], [0.099, 9.815, 16.774], [2.848, 8.547, 16.773], [-2.589, 11.157, 16.767], [-1.243, 6.971, 16.778], [1.517, 5.641, 16.745], [-4.117, 8.553, 16.784], [-4.707, 3.571, 18.085], [-2.016, 2.273, 18.09], [-7.536, 4.897, 18.076], [-1.968, 9.06, 18.078], [0.808, 7.731, 18.073], [-4.755, 10.652, 18.062], [-3.4, 6.434, 18.094], [-0.54, 4.903, 18.08], [-6.156, 7.717, 18.068], [-2.622, 11.208, 19.378], [0.11, 9.822, 19.416], [2.869, 8.505, 19.399], [-4.084, 8.478, 19.392], [-1.269, 7.032, 19.417], [1.524, 5.652, 19.362], [-5.454, 5.639, 19.414], [-2.664, 4.323, 19.423], [0.108, 2.845, 19.409], [-4.667, 3.558, 20.753], [-2.047, 2.301, 20.762], [-7.538, 4.911, 20.72], [-1.994, 9.104, 20.728], [0.815, 7.702, 20.717], [-4.732, 10.63, 20.655], [-3.396, 6.407, 20.724], [-0.543, 4.931, 20.723], [-6.171, 7.699, 20.712], [-2.547, 11.228, 22.004], [0.098, 9.759, 22.059], [2.834, 8.596, 22.005], [-4.091, 8.469, 21.99], [-1.303, 7.063, 22.056], [1.555, 5.636, 21.946], [-5.429, 5.603, 22.048], [-2.651, 4.405, 22.106], [0.079, 2.774, 22.044]]}}], "notes_on_the_results": {"notes": ["in cells 1, 2 and 3 the two interfaces together are rich in the semiconductor's anions, as the search could choose among a face's endings and add atoms; a real contact with fewer to draw on could have another barrier", "at electron barriers under 0.09 eV the Fermi level is inside r²SCAN's own conduction band, whose electrons may hold the barrier up", "in 1 of its 3 cells the two crystals have mixed, so the interface isn't abrupt: the barrier there is that of the mixed layer found, and not of the contact's own crystal and face, and the interface energy includes the heat of that reaction, as far as this thin cell and short search let it go", "the search could add or remove atoms at the chemical potentials given, as if from a reservoir, and the interface energy includes what that gained; had the two crystals been their only source, with pure elements left over, the same cells would give 1.01 J/m², or less if those elements reacted in turn"]}, "run_times": ["structure search with the learned potential PET-MAD, 8 runs (104 to 218 atoms): 444 to 1,414 s each on 16 vCPUs (AMD EPYC, Intel Xeon).", "r²SCAN relaxation in our DFT code, 2 runs (136 to 186 atoms): 384 to 502 s each on 16 vCPUs (AMD EPYC, Intel Xeon).", "r²SCAN single point in our DFT code (136 atoms): 982 s on 16 vCPUs (AMD EPYC).", "r²SCAN relaxation in our DFT code (218 atoms): 212 s on 60 vCPUs (AMD EPYC).", "r²SCAN single point in our DFT code, 2 runs (186 to 218 atoms): 259 to 282 s each on 60 vCPUs (AMD EPYC, Intel Xeon)."]}